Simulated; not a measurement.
{"formula": "K7PbBi2B15O30", "space_group": "R32", "property": "effective masses", "method": {"name": "r²SCAN without spin–orbit coupling or phonons, as the bare bands' conductivity masses, averaged over each edge's carriers at 300 K", "program": "The DFT code and BoltzTraP2 26.3.1"}, "notes": ["A carrier's mass is the harmonic mean over directions.", "The distance to the next band is the least at one k-point, among the states within 0.1 eV of the edge.", "Spin–orbit coupling on its heavy atoms can change the masses markedly.", "Coordinates of k are in the reciprocal axes of the conventional cell.", "The remaining notes are on the crystal's structure and ground state.", "With spin–orbit coupling a gap in r²SCAN is usually too narrow, so it needn't be nearer the real one than the gap without."], "caution": "Some of these results are doubtful; see the notes after them.", "structure": {"cell": {"a": 13.327, "c": 15.397}, "sites": [["K", "3a", 0, 0, 0], ["K", "9d", 0.4878, 0, 0], ["K", "9e", 0.4721, 0, 0.5], ["Pb", "3b", 0, 0, 0.5], ["Bi", "6c", 0, 0, 0.265], ["B", "9d", 0.7485, 0, 0], ["B", "18f", 0.083, 0.557, 0.2839], ["B", "18f", 0.0971, 0.5634, 0.7993], ["O", "18f", 0.0094, 0.8186, 0.0771], ["O", "18f", 0.0185, 0.4952, 0.2117], ["O", "18f", 0.034, 0.5974, 0.3432], ["O", "18f", 0.0493, 0.1434, 0.6265], ["O", "18f", 0.0579, 0.1766, 0.1958]], "relaxed_in": "r²SCAN", "starting_structure": "a calculated one from the Materials Cloud three-dimensional crystals database, as copied in the data set Massive Atomic Diversity"}, "values": {"electron_mass_mₑ": 3.2, "electron_masses_by_direction_mₑ": {"in the ab plane": 2.9, "along c": 3.9}, "electron_density_of_states_mass_mₑ": 7.2, "effective_density_of_conduction_states_at_300_K_per_cm3": 4.9e+20, "conduction_bottom_at": "zone-boundary point k = (0.5, 0, 0.5)", "distance_to_the_next_conduction_band_eV": 0.1, "hole_mass_mₑ": 1.5, "hole_masses_by_direction_mₑ": {"in the ab plane": 1.5, "along c": 1.6}, "hole_density_of_states_mass_mₑ": 1.4, "effective_density_of_valence_states_at_300_K_per_cm3": 4.1e+19, "valence_top_at": "zone-boundary point k = (0, 1, 0.5)", "distance_to_the_next_valence_band_eV": 0.19}, "ground_state": {"method": "r²SCAN", "program": "dft", "energy_above_hull_meV_per_atom": 19, "magnetic_order": "none"}, "notes_on_the_results": {"notes": ["The remaining notes are on the crystal's structure and ground state.", "The ground state's band edges weren't searched for again with spin–orbit coupling, so its gap with that may be too wide.", "Without spin–orbit coupling, a wide gap in r²SCAN of an oxide of Bi is typically within about 10% of the measured edge of absorption."], "on_the_method": {"known_error": "We have no test on bands as narrow as its electrons', whose masses depend strongly on the functional, and whose real carriers often hop as small polarons."}}, "run_times": {"this_property": ["r²SCAN single point with band energies, 6 runs (55 atoms, 3×3×3 k-mesh): from 12 s (bands at 1 k-point) to 3.4 min (bands at 320 k-points) on 16 vCPUs (AMD EPYC), summing to 9.3 min.", "BoltzTraP2, band interpolation and Boltzmann transport (55 atoms, 5 bands, 174 irreducible k-points): 2 s on 4 vCPUs (Intel Xeon).", "Together these used 2.5 vCPU-hours."]}}